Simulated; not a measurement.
{"formula": "ZrCrPt14", "space_group": "P4/mmm", "property": "orbital make-up of the electronic states", "method": {"name": "r²SCAN, with Löwdin's projections of the states", "program": "our DFT code", "known_error": "In our tests on 61 crystals, our DFT code and VASP agreed within 0.05 eV on a centre and 1 point on a share nine times in ten, but another choice of orbitals often changes a share by 10 to 60% of itself, and typically moves a centre by 0.1 eV, or by 0.3 for an early metal's d and 0.7 for a metal's p."}, "notes": ["Our DFT code projects the states on free atoms' orbitals, made orthogonal by Löwdin's method, and our own script averages over energy, so counts and shares are approximate.", "A shell's centre is the mean energy of the middle 80% of its filled states, over all its element's atoms, and its marks are the means around their 10% and 90% points. Its count includes its share of the bonds, so a formally empty shell has one too.", "Energies are from the Fermi level, and states are counted down to −12 eV, or −17 for Zr 4d and Cr 3d. A shell may have gaps between its marks, so its centre is a mean and needn't be a level. Weight in a distant band can pull a mark far out, and the centre too.", "Densities of states are of both spins, and are converged to about 5%, except beside narrow peaks and in dips. Those at the Fermi level are averaged over about 0.1 eV, so beside a steep edge they take in its tail.", "The rest of the states lies in shells that aren't named, such as most elements' outer s, or in no orbital, as between the atoms. Most metals' empty p shells aren't projected on, so their neighbours' counts and shares take in part of that weight.", "These states are calculated without spin–orbit coupling, which would split Pt 5d.", "The remaining notes are on the crystal's structure and ground state.", "r²SCAN puts the magnetic metals Cr, Fe and Co too low in energy beside many of their compounds, so one that has been made can seem unstable, most of all where that element is among its competing phases.", "r²SCAN can give a metal moments that are too large, or that the real one lacks, and can choose the wrong order."], "values": {"filled_shells": {"Zr 4d": {"electrons_per_atom": 2.9, "centre_eV": -3.82, "lower_mark_eV": -6.4, "upper_mark_eV": -1.1}, "Cr 3d": {"electrons_per_atom": 4.8, "centre_eV": -2.14, "lower_mark_eV": -5.2, "upper_mark_eV": -0.4}, "Pt 5d": {"electrons_per_atom": 8.9, "centre_eV": -3.41, "lower_mark_eV": -6.0, "upper_mark_eV": -0.8}}, "states_at_the_fermi_level_per_eV_per_atom": 1.14, "mean_states_per_eV_per_atom_in_ranges_from_the_fermi_level": {"−1.5 to 0 eV": 1.15, "−0.3 to 0 eV": 1.23, "0 to 0.3 eV": 0.92, "0 to 1.5 eV": 0.46}, "shares_at_the_fermi_level_percent": {"Pt 5d": 86, "Cr 3d": 7, "Zr 4d": 1, "the rest": 6}, "states_at_the_fermi_level_per_eV_per_atom_of_its_element": {"Zr 4d": 0.24, "Cr 3d": 1.21, "Pt 5d": 1.12}}, "structure": {"cell": {"a": 5.569, "c": 7.97}, "sites": [["Zr", "1a", 0, 0, 0], ["Cr", "1c", 0.5, 0.5, 0], ["Pt", "1b", 0, 0, 0.5], ["Pt", "1d", 0.5, 0.5, 0.5], ["Pt", "2e", 0, 0.5, 0.5], ["Pt", "2f", 0, 0.5, 0], ["Pt", "8r", 0.2522, 0.2522, 0.2459]], "relaxed_in": "r²SCAN", "starting_structure": "a calculated one from the Alexandria database"}, "ground_state": {"method": "r²SCAN", "program": "our DFT code", "energy_above_hull_meV_per_atom": 34, "magnetic_order": "antiferromagnetic"}, "notes_on_the_results": {"notes": ["Within 1.5 eV of the Fermi level the density of states, per eV and atom and averaged over about 0.1 eV, is highest (1.35) at −0.40 eV. Within 1.5 eV of the Fermi level it is lowest (0.18) at +1.45 eV."]}, "run_times": {"this_property": ["Our DFT code, r²SCAN single point with density of states (32 atoms, 147 k-points, 720-point k-mesh for the density of states, spin-polarised): 87 s on 16 vCPUs (AMD EPYC)."]}}